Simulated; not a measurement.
{"formula": "KI", "space_group": "Fm-3m", "property": "orbital make-up of the electronic states", "method": {"name": "r²SCAN+rVV10, with Löwdin's projections of the states", "program": "our DFT code", "known_error": "In our tests on 61 crystals, our DFT code and VASP agreed within 0.05 eV on a centre and 1 point on a share nine times in ten, but another choice of orbitals often changes a share by 10 to 60% of itself, and typically moves a centre by 0.1 eV, or by 0.3 for an early metal's d and 0.7 for a metal's p."}, "notes": ["Our DFT code projects the states on free atoms' orbitals, made orthogonal by Löwdin's method, and our own script averages over energy, so counts and shares are approximate.", "A shell's centre is the mean energy of the middle 80% of its filled states, over all its element's atoms, and its marks are the means around their 10% and 90% points. Its count includes its share of the bonds, so a formally empty shell has one too.", "Energies are from the valence-band top, and states are counted down to −17 eV. A shell may have gaps between its marks, so its centre is a mean and needn't be a level. Weight in a distant band can pull a mark far out, and the centre too.", "The shares of the highest filled and the lowest empty state are means over any states that are degenerate with them. Those within 0.3 eV can differ, since a flatter band nearby can outweigh that state.", "These states are calculated without spin–orbit coupling, which would split I 5p.", "The remaining notes are on the crystal's structure and ground state.", "The gap of a halide in r²SCAN+rVV10 is typically 25 to 35% too narrow, by our tests.", "With spin–orbit coupling a gap in r²SCAN+rVV10 is usually too narrow, so it needn't be nearer the real one than the gap without."], "caution": "Some of these results are doubtful; see the notes after them.", "values": {"filled_shells": {"K 3p": {"electrons_per_atom": 6.0, "centre_eV": -12.25, "lower_mark_eV": -12.3, "upper_mark_eV": -12.2}, "I 5p": {"electrons_per_atom": 5.7, "centre_eV": -0.58, "lower_mark_eV": -1.1, "upper_mark_eV": -0.2}}, "shares_within_0.3_eV_of_the_valence_band_top_percent": {"I 5p": 99, "the rest": 1}, "shares_within_0.3_eV_of_the_conduction_band_bottom_percent": {"I 5p": 2, "the rest": 98}, "shares_of_the_highest_filled_state_percent": {"I 5p": 99, "the rest": 1}, "shares_of_the_lowest_empty_state_percent": {"the rest": 100}}, "structure": {"cell": {"a": 7.005}, "sites": [["K", "4a", 0, 0, 0], ["I", "4b", 0.5, 0.5, 0.5]], "relaxed_in": "r²SCAN+rVV10", "starting_structure": "a measured one from the Crystallography Open Database"}, "ground_state": {"method": "r²SCAN+rVV10", "program": "our DFT code", "energy_above_hull_meV_per_atom": 0, "magnetic_order": "none"}, "notes_on_the_results": {"notes": ["The highest energy at which K 3p holds most of the states is −12.19 eV, and the next band begins 1.30 eV above that.", "The rest of the states lies in shells that aren't named, such as most elements' outer s, or in no orbital, as between the atoms. At the conduction-band bottom it is so large that the named shells are a poor description. Most metals' empty p shells aren't projected on, so their neighbours' counts and shares take in part of that weight.", "The remaining notes are on the crystal's structure and ground state.", "Only estimates put some other structures of this formula higher, so one may still be lower. They rest partly on a stored DFT result in our DFT code's r²SCAN, shifted by a fit to the scale of our DFT code's r²SCAN+rVV10, and partly on structures that a learned potential relaxed, and DFT didn't."]}, "run_times": {"this_property": ["Our DFT code, r²SCAN+rVV10 single point with density of states (2 atoms, 6×6×6 k-mesh, 14×14×14 k-mesh for the density of states): 4 s on 4 vCPUs (AMD EPYC)."]}}